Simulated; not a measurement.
{"series": "CCHCCO* → CCHC* + CO*, on the clean faces of conductors", "what_changes": "the face", "about": "These values are gathered from the members' own records, and the series may have further members that aren't given here. A pair of members is compared in the methods that have both. The methods disagree on it if two put it in opposite orders, each by more than any stated margin, and it's otherwise too close to tell if one is within that margin. Signs are counted likewise. A percentage is null where the mean size is within the margin. Agreement between methods doesn't show that they're right.", "quantities": [{"quantity": "the reaction's energy, in eV", "methods_and_checks": ["Plane-wave PAW DFT. rev-vdW-DF2 made the structures and vibrations, from starts that learned potentials proposed, and r²SCAN+rVV10, optB88-vdW and RPBE are single points on those structures. optB88-vdW is close kin to rev-vdW-DF2, so their agreement shows little, and RPBE has no dispersion, so it binds large fragments too weakly. A star marks what is adsorbed. Each fragment is alone in its cell on a clean face, where a film that grows is crowded and rough. Energies are electronic, with no zero-point energy unless they say so. Against 9 binding energies of H, O and small molecules on Ru, Rh and Ir, derived from measurements, the mean absolute error was 0.33 eV (29% of the mean size) in rev-vdW-DF2, 0.49 (43%) in r²SCAN+rVV10, 0.33 (29%) in optB88-vdW and 0.29 (25%) in RPBE. In rev-vdW-DF2, all of them were too strong. RPBE's error is mostly that of NH₃ and two alkanes, which it binds too weakly or not at all. In rev-vdW-DF2, 7 differences between them of over 0.2 eV (0.61 on average) were 25% off, and 100% had the right sign. So rev-vdW-DF2 missed our pass mark (0.2 eV and 25%, with differences under 50% off and 85% right in sign). Trends between faces are barely tested. No measured case had a halogen, a precursor or a large ligand, or was on Mo or a compound."], "members": [{"member": "Ru(10-11)", "rev-vdW-DF2": -0.77, "r²SCAN+rVV10": -0.9, "optB88-vdW": -0.62, "RPBE": -0.62}, {"member": "Ru(10-15)", "rev-vdW-DF2": -0.71, "r²SCAN+rVV10": -0.84, "optB88-vdW": -0.7, "RPBE": -0.56}], "agreement": {"margin": 0.05, "all methods but RPBE": {"on_each_member's_sign": {"agree": 2, "disagree": 0}, "on_each_pair's_order": {"agree": 0, "disagree": 1}}, "all methods": {"on_each_member's_sign": {"agree": 2, "disagree": 0}, "on_each_pair's_order": {"agree": 0, "disagree": 1}}, "r²SCAN+rVV10 against rev-vdW-DF2": {"on_each_member's_sign": {"agree": 2, "disagree": 0}, "on_each_pair's_order": {"agree": 1, "disagree": 0}, "mean_difference": -0.13, "mean_absolute_difference_as_percent_of_the_mean_size": 17.6, "mean_absolute_difference_in_changes_between_members_as_percent_of_their_mean_size": 0.0}, "optB88-vdW against rev-vdW-DF2": {"on_each_member's_sign": {"agree": 2, "disagree": 0}, "on_each_pair's_order": {"agree": 0, "disagree": 1}, "mean_difference": 0.08, "mean_absolute_difference_as_percent_of_the_mean_size": 10.8, "mean_absolute_difference_in_changes_between_members_as_percent_of_their_mean_size": 233.3}, "RPBE against rev-vdW-DF2": {"on_each_member's_sign": {"agree": 2, "disagree": 0}, "on_each_pair's_order": {"agree": 1, "disagree": 0}, "mean_difference": 0.15, "mean_absolute_difference_as_percent_of_the_mean_size": 20.3, "mean_absolute_difference_in_changes_between_members_as_percent_of_their_mean_size": 0.0}}}, {"quantity": "the barrier, as the rise from the reactants to the highest of them, the top and the products, in eV", "methods_and_checks": ["Plane-wave PAW DFT. rev-vdW-DF2 made the structures and vibrations, from starts that learned potentials proposed, and r²SCAN+rVV10, optB88-vdW and RPBE are single points on those structures. optB88-vdW is close kin to rev-vdW-DF2, so their agreement shows little, and RPBE has no dispersion, so it binds large fragments too weakly. A star marks what is adsorbed. Each fragment is alone in its cell on a clean face, where a film that grows is crowded and rough. Energies are electronic, with no zero-point energy unless they say so. Against 15 barriers of small molecules on Ru, Rh, Ir and NiAl, derived from measurements (three are those of functionals that match molecular beams, one of them RPBE), the mean absolute error was 0.41 eV (46% of the mean size) in rev-vdW-DF2, 0.50 (55%) in r²SCAN+rVV10, 0.35 (39%) in optB88-vdW and 0.16 (18%) in RPBE. On average rev-vdW-DF2 put the 7 from the gas 0.56 eV (77%) too low, the 5 splittings on the surface 0.29 eV (31%) too low and the 3 recombinations 0.28 eV (22%) too high. In rev-vdW-DF2, 29 differences between them of over 0.2 eV (0.87 on average) were 58% off, and 86% had the right sign. So rev-vdW-DF2 missed our pass mark (0.2 eV and 25%, with differences under 50% off and 85% right in sign). RPBE met it. Trends between faces are barely tested. No measured case had a halogen, a precursor or a large ligand, or was on Mo or a silicide."], "members": [{"member": "Ru(10-11)", "rev-vdW-DF2": 0.39, "r²SCAN+rVV10": 0.37, "optB88-vdW": 0.39, "RPBE": 0.32}, {"member": "Ru(10-15)", "rev-vdW-DF2": 0.4, "r²SCAN+rVV10": 0.41, "optB88-vdW": 0.36, "RPBE": 0.17}], "agreement": {"margin": 0.05, "all methods but RPBE": {"on_each_member's_sign": {"agree": 2, "disagree": 0}, "on_each_pair's_order": {"agree": 0, "disagree": 0, "too_close_to_tell": 1}}, "all methods": {"on_each_member's_sign": {"agree": 2, "disagree": 0}, "on_each_pair's_order": {"agree": 0, "disagree": 0, "too_close_to_tell": 1}}, "r²SCAN+rVV10 against rev-vdW-DF2": {"on_each_member's_sign": {"agree": 2, "disagree": 0}, "on_each_pair's_order": {"agree": 0, "disagree": 0, "too_close_to_tell": 1}, "mean_difference": -0.005, "mean_absolute_difference_as_percent_of_the_mean_size": 3.8, "mean_absolute_difference_in_changes_between_members_as_percent_of_their_mean_size": null}, "optB88-vdW against rev-vdW-DF2": {"on_each_member's_sign": {"agree": 2, "disagree": 0}, "on_each_pair's_order": {"agree": 0, "disagree": 0, "too_close_to_tell": 1}, "mean_difference": -0.02, "mean_absolute_difference_as_percent_of_the_mean_size": 5.1, "mean_absolute_difference_in_changes_between_members_as_percent_of_their_mean_size": null}, "RPBE against rev-vdW-DF2": {"on_each_member's_sign": {"agree": 2, "disagree": 0}, "on_each_pair's_order": {"agree": 0, "disagree": 0, "too_close_to_tell": 1}, "mean_difference": -0.15, "mean_absolute_difference_as_percent_of_the_mean_size": 38.0, "mean_absolute_difference_in_changes_between_members_as_percent_of_their_mean_size": null}}}]}